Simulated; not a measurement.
{"material": "amorphous SiO₂/largely crystalline HfO₂ with an oxide layer of 75% Ta and 25% Lu", "family": "dipole layers between amorphous silica and largely crystalline hafnia", "design": {"dopant": "Lu", "codopant": "Ta", "share": 75}, "added_cations_1e14_per_cm2": {"Lu": 1.81, "Ta": 5.44}, "method": "Learned potentials made this structure. NEP89 quenched the two films, and PET-MAD relaxed them, and then, with every mass set to 25 u, melted the middle of the stack at 5000 K, held it at 3200 K for 4.5 ps, cooled it to 1400 K in 9 ps and then to 100 K, and relaxed it. r²SCAN at 500 eV (PAW, Γ point, dipole correction) then relaxed it for up to 12 steps, towards 0.12 eV/Å. Atoms tagged 0 stayed where the potentials put them, and those tagged 2 moved as one body. The undoped stacks' and crystalline oxides' values were calculated beforehand in the DFT code, with the same PAW files. A threshold shift is the vacuum step of a blank, which is the same stack with a layer of HfO₂, less this stack's.", "check_against_measurements": "This method missed its check: for six elements, differences between mean shifts were 0.32 V off, where 0.25 was allowed and predicting no change gives 0.44. That supports a large change's direction, and not its size. The other quantities are unchecked. No measured shift was compared for Lu.", "limits": "There is no silicon channel, gate metal or fixed charge, and the layer was put at the interface by hand. The potentials have no explicit long-range electrostatics. PET-MAD's energies favour large dipoles more than r²SCAN's do, so it probably exaggerates differences between layers. The slab's free faces can set its gap. The melt's height is fixed by an assumed volume for each oxide, which the added thickness mostly repeats.", "note": "This is one small glass. Its step scatters from glass to glass by 0.6 to 1.2 V, depending on the layer, so only the mean of many is a prediction. A state's shares are as the DFT code divides it among the atoms, and another division would give other shares.", "zero_of_the_shifts": "The blank only adds HfO₂ to HfO₂, which should shift nothing, yet its vacuum step lies 0.26 ± 0.05 V from that of the stack with no layer, for an unknown cause. So the zero of these shifts is unsure by about that much, and those from the blank were mostly more negative than the measured ones.", "threshold_shift_of_all_cells_V": {"mean": 0.035, "standard_error": 0.078, "cells": 127, "mean_from_the_stack_with_no_layer": 0.296}, "r2SCAN": {"vacuum_step_hafnia_less_silica_eV": -1.313, "slab_gap_eV": 4.021, "highest_filled_state_shares": {"Si": 0.0, "O": 0.95, "Hf": 0.05, "Ta": 0.0, "Lu": 0.0}, "lowest_empty_state_shares": {"Si": 0.0, "O": 0.34, "Hf": 0.08, "Ta": 0.58, "Lu": 0.0}, "threshold_shift_V": -0.287, "largest_force_left_eV_per_angstrom": 0.094, "dopants": {"Lu": {"effective_coordination_number": 4.32, "oxygen_bond_angstrom": 2.161, "share_of_its_oxygens_on_Si": 0.56, "share_of_its_oxygens_on_Hf": 0.11}, "Ta": {"effective_coordination_number": 4.59, "oxygen_bond_angstrom": 1.916, "share_of_its_oxygens_on_Si": 0.12, "share_of_its_oxygens_on_Hf": 0.65}}, "Si_O_Si_bridges": 43, "oxygens_on_one_Si": 10, "O_O_bonds": 0}, "structure_from_the_learned_potentials": {"cell_angstrom": [10.5, 10.5, 30.0], "elements": "Si Si Si Si O Si O O O O O O O O Si O Si O O O O Si Si O Si O Si Si O Si O Si O O Si O O Si Si O Si O O O Si O Si O O O O O O O O Si O O O Si O O O O O O Si O O O Si O O O O Hf Hf Hf O O Hf O Hf O Hf O O Hf O O Hf Hf O O Hf Hf O O Hf Hf O O O O Hf O O Hf O Hf O O Hf O O O O O O O Hf O O O O Hf Hf O O O O O Hf Hf O O O O O O O O Hf Hf O O O O O O O O O Ta O Ta Ta O O O Ta O Ta O O O Ta O Lu Lu", "tags": "10110101010010101001100110010000001010010001110011011111001011010101111012222222211112211112212111111122111221212121221211121121221112221212222211111111111111111111111111", "positions_angstrom": [[5.272, 9.45, 13.137], [0.029, 0.477, 6.445], [2.884, 1.067, 12.628], [1.275, 1.013, 10.031], [0.359, 4.674, 5.806], [9.07, 2.358, 11.234], [9.82, 3.483, 7.828], [6.55, 9.6, 12.101], [0.684, 6.24, 8.016], [3.067, 8.816, 10.345], [0.181, 1.954, 5.794], [3.672, 9.9, 8.098], [0.462, 7.476, 10.108], [10.15, 7.222, 5.817], [4.514, 3.888, 9.78], [7.643, 7.976, 5.895], [10.368, 6.098, 9.384], [6.54, 6.491, 7.693], [8.519, 3.264, 5.525], [5.598, 10.412, 9.946], [10.491, 7.439, 14.574], [5.299, 6.483, 8.705], [2.772, 0.63, 7.496], [2.265, 10.2, 15.442], [7.085, 10.423, 10.802], [7.267, 3.893, 7.748], [9.726, 9.904, 8.966], [1.904, 4.83, 11.074], [4.418, 3.445, 8.197], [9.18, 8.419, 6.322], [9.658, 9.838, 5.646], [4.358, 3.107, 6.626], [4.987, 6.878, 5.614], [2.139, 1.494, 8.724], [4.862, 3.344, 12.634], [1.559, 10.446, 6.654], [2.473, 6.466, 15.245], [0.732, 6.16, 6.386], [6.57, 6.749, 6.105], [5.25, 7.97, 9.321], [3.713, 6.039, 6.277], [9.44, 8.628, 7.941], [3.912, 6.239, 7.881], [5.221, 3.069, 11.031], [4.406, 9.338, 9.463], [0.478, 0.51, 16.969], [8.556, 4.02, 8.702], [9.779, 0.637, 7.89], [4.04, 10.491, 12.89], [9.375, 3.295, 17.695], [2.232, 6.563, 5.884], [10.488, 1.843, 10.545], [5.328, 5.307, 9.802], [9.429, 6.909, 12.393], [8.385, 3.305, 10.11], [10.419, 7.997, 13.019], [7.074, 5.351, 5.454], [8.817, 5.601, 9.025], [9.552, 3.11, 12.592], [9.993, 3.36, 6.217], [0.496, 4.901, 10.295], [2.466, 0.906, 11.088], [3.708, 4.437, 5.929], [0.62, 10.016, 9.777], [3.584, 1.677, 6.537], [1.692, 4.472, 12.627], [7.146, 3.866, 6.123], [2.952, 3.94, 10.244], [2.634, 6.336, 11.075], [8.336, 9.872, 9.867], [1.892, 7.808, 10.844], [5.812, 2.971, 5.893], [0.521, 2.444, 19.937], [0.701, 6.665, 24.493], [7.704, 6.665, 24.486], [4.204, 0.046, 23.015], [5.953, 2.711, 24.116], [7.703, 0.048, 23.017], [5.953, 4.181, 22.723], [9.456, 6.71, 22.53], [9.452, 2.71, 24.122], [5.879, 2.702, 13.796], [2.328, 1.186, 20.131], [7.859, 2.711, 20.303], [0.457, 9.344, 18.62], [5.954, 6.709, 22.53], [9.454, 4.182, 22.731], [0.65, 3.181, 13.929], [1.122, 7.768, 19.853], [4.261, 5.739, 21.043], [7.261, 9.535, 19.134], [7.704, 5.296, 23.012], [7.699, 3.858, 24.543], [0.606, 5.437, 20.85], [0.704, 5.298, 23.018], [9.138, 1.45, 16.814], [6.161, 0.648, 18.845], [9.107, 8.474, 19.442], [0.366, 10.493, 14.764], [0.442, 4.197, 18.987], [1.489, 8.064, 12.421], [2.256, 10.385, 18.6], [2.45, 1.462, 22.533], [2.452, 9.434, 22.732], [9.309, 1.426, 20.438], [2.382, 4.368, 19.664], [0.715, 8.001, 17.172], [0.701, 0.048, 23.018], [5.955, 1.458, 22.532], [5.977, 6.301, 20.134], [2.45, 6.713, 22.534], [9.915, 1.807, 14.959], [4.203, 5.297, 23.014], [6.743, 5.607, 18.348], [4.205, 6.663, 24.488], [5.178, 3.495, 19.6], [9.452, 9.433, 22.726], [4.204, 3.856, 24.541], [4.162, 0.772, 20.827], [5.954, 9.431, 22.726], [6.038, 1.767, 20.399], [7.67, 0.151, 20.925], [7.775, 5.864, 20.909], [0.703, 1.416, 24.493], [1.284, 5.088, 17.415], [9.554, 6.819, 20.437], [2.453, 2.71, 24.118], [9.106, 0.383, 18.644], [7.702, 9.107, 24.543], [0.7, 9.108, 24.544], [3.932, 6.038, 18.682], [7.173, 1.475, 16.315], [2.48, 6.306, 20.307], [2.452, 7.961, 24.12], [4.204, 9.105, 24.542], [0.703, 3.858, 24.546], [8.983, 9.99, 15.712], [7.703, 1.416, 24.492], [6.081, 8.188, 19.933], [4.202, 1.414, 24.487], [2.453, 4.183, 22.729], [9.453, 1.462, 22.536], [5.954, 7.959, 24.116], [9.452, 7.96, 24.116], [9.078, 6.174, 16.414], [4.69, 4.88, 12.983], [4.407, 1.383, 16.094], [7.283, 4.09, 15.919], [1.878, 2.508, 15.665], [0.659, 0.069, 20.76], [5.947, 9.897, 14.571], [0.075, 4.807, 14.882], [6.917, 8.802, 17.274], [2.562, 1.125, 16.653], [7.487, 7.476, 14.69], [8.165, 4.921, 17.383], [3.938, 4.133, 18.407], [10.046, 9.548, 13.2], [2.909, 2.339, 18.352], [4.678, 7.985, 13.169], [7.345, 9.072, 15.517], [1.425, 1.16, 13.375], [0.868, 6.415, 16.086], [3.494, 2.52, 12.948], [7.841, 1.262, 11.413], [4.738, 3.87, 16.705], [5.825, 2.594, 15.685], [9.424, 5.509, 18.931], [3.393, 6.433, 13.326], [8.808, 5.914, 14.146]]}, "structure_after_r2SCAN": {"cell_angstrom": [10.5, 10.5, 30.0], "elements": "Si Si Si Si O Si O O O O O O O O Si O Si O O O O Si Si O Si O Si Si O Si O Si O O Si O O Si Si O Si O O O Si O Si O O O O O O O O Si O O O Si O O O O O O Si O O O Si O O O O Hf Hf Hf O O Hf O Hf O Hf O O Hf O O Hf Hf O O Hf Hf O O Hf Hf O O O O Hf O O Hf O Hf O O Hf O O O O O O O Hf O O O O Hf Hf O O O O O Hf Hf O O O O O O O O Hf Hf O O O O O O O O O Ta O Ta Ta O O O Ta O Ta O O O Ta O Lu Lu", "tags": "10110101010010101001100110010000001010010001110011011111001011010101111012222222211112211112212111111122111221212121221211121121221112221212222211111111111111111111111111", "positions_angstrom": [[5.291, 9.392, 13.087], [0.029, 0.477, 6.445], [2.924, 1.022, 12.576], [1.281, 1.003, 10.025], [0.359, 4.674, 5.806], [9.076, 2.354, 11.231], [9.82, 3.483, 7.828], [6.582, 9.565, 12.076], [0.684, 6.24, 8.016], [3.077, 8.798, 10.331], [0.181, 1.954, 5.794], [3.672, 9.9, 8.098], [0.474, 7.468, 10.096], [10.15, 7.222, 5.817], [4.527, 3.878, 9.764], [7.643, 7.976, 5.895], [10.368, 6.09, 9.381], [6.54, 6.491, 7.693], [8.519, 3.264, 5.525], [5.61, 10.409, 9.942], [10.496, 7.398, 14.493], [5.299, 6.483, 8.705], [2.772, 0.63, 7.496], [2.299, 10.114, 15.321], [7.097, 10.417, 10.793], [7.267, 3.893, 7.748], [9.726, 9.904, 8.966], [1.917, 4.795, 11.024], [4.418, 3.445, 8.197], [9.18, 8.419, 6.322], [9.658, 9.838, 5.646], [4.358, 3.107, 6.626], [4.987, 6.878, 5.614], [2.139, 1.494, 8.724], [4.896, 3.286, 12.568], [1.559, 10.446, 6.654], [2.505, 6.445, 15.174], [0.732, 6.16, 6.386], [6.57, 6.749, 6.105], [5.257, 7.971, 9.317], [3.713, 6.039, 6.277], [9.44, 8.628, 7.941], [3.912, 6.239, 7.881], [5.252, 3.019, 10.971], [4.413, 9.338, 9.457], [0.484, 0.407, 16.829], [8.556, 4.02, 8.702], [9.779, 0.637, 7.89], [4.078, 10.445, 12.829], [9.419, 3.228, 17.549], [2.232, 6.563, 5.884], [10.507, 1.84, 10.563], [5.334, 5.301, 9.799], [9.486, 6.789, 12.306], [8.386, 3.291, 10.103], [10.441, 7.908, 12.933], [7.074, 5.351, 5.454], [8.817, 5.601, 9.025], [9.542, 3.139, 12.576], [9.993, 3.36, 6.217], [0.505, 4.874, 10.257], [2.51, 0.874, 11.037], [3.708, 4.437, 5.929], [0.624, 10.012, 9.765], [3.584, 1.677, 6.537], [1.726, 4.445, 12.58], [7.146, 3.866, 6.123], [2.966, 3.889, 10.226], [2.668, 6.289, 10.98], [8.347, 9.866, 9.867], [1.926, 7.762, 10.804], [5.812, 2.971, 5.893], [0.553, 2.379, 19.795], [0.732, 6.63, 24.34], [7.736, 6.629, 24.333], [4.235, 0.011, 22.862], [5.984, 2.675, 23.963], [7.735, 0.012, 22.864], [5.985, 4.146, 22.57], [9.487, 6.674, 22.377], [9.484, 2.675, 23.969], [5.937, 2.626, 13.681], [2.363, 1.137, 19.978], [7.896, 2.631, 20.112], [0.464, 9.301, 18.502], [5.986, 6.673, 22.377], [9.486, 4.146, 22.579], [0.692, 3.117, 13.89], [1.16, 7.72, 19.702], [4.288, 5.687, 20.894], [7.285, 9.449, 18.978], [7.735, 5.26, 22.86], [7.731, 3.823, 24.39], [0.638, 5.39, 20.694], [0.735, 5.262, 22.865], [9.158, 1.39, 16.678], [6.178, 0.56, 18.689], [9.136, 8.414, 19.31], [0.388, 10.404, 14.646], [0.475, 4.138, 18.857], [1.537, 7.953, 12.395], [2.293, 10.352, 18.428], [2.482, 1.426, 22.38], [2.484, 9.399, 22.579], [9.337, 1.355, 20.283], [2.421, 4.306, 19.539], [0.705, 7.951, 17.06], [0.733, 0.013, 22.866], [5.987, 1.423, 22.38], [6.009, 6.23, 19.997], [2.481, 6.677, 22.382], [9.938, 1.731, 14.835], [4.235, 5.261, 22.861], [6.766, 5.508, 18.22], [4.236, 6.628, 24.335], [5.215, 3.427, 19.488], [9.484, 9.397, 22.574], [4.236, 3.82, 24.388], [4.19, 0.709, 20.679], [5.986, 9.395, 22.573], [6.074, 1.684, 20.241], [7.694, 0.088, 20.77], [7.808, 5.808, 20.765], [0.734, 1.38, 24.34], [1.317, 5.066, 17.32], [9.582, 6.754, 20.289], [2.485, 2.674, 23.966], [9.131, 0.309, 18.497], [7.733, 9.071, 24.39], [0.732, 9.072, 24.391], [3.961, 5.974, 18.532], [7.191, 1.387, 16.217], [2.52, 6.255, 20.138], [2.484, 7.925, 23.967], [4.235, 9.07, 24.389], [0.735, 3.823, 24.393], [8.995, 9.928, 15.556], [7.735, 1.38, 24.339], [6.106, 8.116, 19.784], [4.234, 1.378, 24.334], [2.485, 4.147, 22.576], [9.484, 1.426, 22.383], [5.985, 7.923, 23.963], [9.484, 7.924, 23.963], [9.079, 6.124, 16.282], [4.726, 4.822, 12.914], [4.41, 1.329, 15.947], [7.334, 4.014, 15.775], [1.869, 2.424, 15.603], [0.698, 0.004, 20.596], [5.944, 9.807, 14.539], [0.123, 4.759, 14.809], [6.998, 8.656, 17.143], [2.59, 1.016, 16.551], [7.524, 7.39, 14.501], [8.202, 4.854, 17.257], [3.978, 4.063, 18.289], [10.082, 9.467, 13.052], [2.948, 2.287, 18.228], [4.698, 7.927, 13.068], [7.39, 8.958, 15.386], [1.457, 1.104, 13.297], [0.883, 6.379, 15.977], [3.521, 2.479, 12.903], [7.858, 1.248, 11.414], [4.803, 3.789, 16.597], [5.865, 2.513, 15.571], [9.448, 5.437, 18.795], [3.399, 6.375, 13.25], [8.809, 5.769, 14.029]]}, "run_times": ["melt and quench of 2 cells with the learned potential PET-MAD, 64 runs (170 atoms): 3,289 to 6,056 s each on 4 vCPUs (AMD EPYC, Intel Xeon).", "r²SCAN relaxation, 127 runs (170 atoms): 133 to 1,243 s each on 16 vCPUs (AMD EPYC, Intel Xeon).", "HSE06 single point, 4 runs (170 atoms): 658 to 1,104 s each on 16 vCPUs (AMD EPYC, Intel Xeon)."]}